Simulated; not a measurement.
{"material": "amorphous Zr₉₀Ge₅Te₅ oxide", "nominal_atomic_percent": {"Ge": 1.67, "O": 66.67, "Te": 1.67, "Zr": 30.0}, "how_its_cells_were_made": "The learned potential PET-MAD-S 1.6 cooled 6 melts of about 100 atoms (starting temperature 3800 to 4100 K) at 83 to 90 K/ps, with its pressure corrected to DFT's, to 45% of their starting temperature, and then to 300 K in a few ps. VASP, in r²SCAN+rVV10 without spin, then relaxed each glass's atoms and volume at 0 K. Springs kept the hot anions from pairing. So fast a quench leaves more disorder than a real glass has, and the composition may really crystallise or unmix.", "cell": "Number 6 of 6. One cell's values scatter about the glass's.", "atoms_in_the_cell": {"Ge": 2, "O": 66, "Te": 1, "Zr": 30}, "structure": {"method": "A learned potential's quench, last relaxed in r²SCAN+rVV10 by our DFT code.", "cubic_cell_side_angstrom": 10.618, "positions_angstrom": {"Ge": [[0.31, 0.18, 6.62], [10.54, 2.03, 2.32]], "O": [[4.12, 0.28, 4.86], [3.79, 0.32, 2.02], [5.27, 10.14, 9.56], [7.71, 4.62, 0.58], [4.97, 8.17, 6.93], [5.53, 7.49, 9.24], [0.1, 2.67, 0.69], [7.99, 7.43, 9.0], [1.26, 4.87, 10.24], [6.53, 6.06, 7.11], [7.72, 8.21, 6.47], [6.16, 6.64, 1.03], [1.13, 8.74, 2.98], [8.36, 4.84, 8.74], [4.07, 8.18, 4.55], [0.51, 3.4, 3.3], [3.53, 6.19, 9.91], [8.69, 6.62, 3.62], [0.62, 8.49, 0.18], [1.68, 0.54, 0.06], [8.8, 4.45, 6.19], [1.12, 0.82, 2.74], [2.0, 2.31, 9.09], [9.67, 0.1, 0.38], [0.94, 4.57, 5.87], [8.41, 4.05, 3.42], [1.71, 7.71, 5.32], [0.64, 6.19, 3.54], [10.0, 6.72, 5.81], [8.56, 8.47, 0.9], [5.84, 3.5, 2.68], [1.14, 10.52, 8.21], [5.84, 2.89, 5.23], [9.58, 0.9, 7.67], [4.55, 1.95, 10.17], [1.72, 10.26, 5.5], [6.51, 8.75, 4.35], [3.72, 8.43, 2.12], [5.95, 5.75, 3.86], [6.62, 2.23, 7.9], [8.6, 2.29, 9.64], [5.27, 4.71, 9.1], [3.19, 3.66, 1.0], [3.18, 2.82, 5.58], [8.25, 1.64, 5.51], [10.05, 5.22, 1.33], [10.5, 3.25, 8.34], [3.94, 2.77, 7.85], [2.61, 7.62, 7.8], [0.06, 6.6, 8.4], [9.87, 9.62, 5.78], [3.7, 0.08, 7.41], [3.09, 9.05, 10.31], [6.66, 1.37, 1.11], [2.01, 6.67, 1.36], [7.71, 10.14, 9.39], [2.55, 4.99, 7.89], [4.23, 5.73, 5.86], [3.51, 2.59, 3.26], [3.03, 5.24, 3.27], [0.79, 1.8, 5.9], [8.88, 9.46, 3.46], [6.4, 10.51, 6.73], [6.71, 0.46, 3.6], [6.14, 9.39, 1.62], [8.93, 1.5, 2.65]], "Te": [[9.5, 9.01, 10.0]], "Zr": [[1.98, 9.74, 1.4], [1.24, 6.35, 6.77], [1.69, 6.9, 9.92], [4.99, 9.71, 3.37], [9.65, 4.22, 10.28], [7.32, 2.42, 3.84], [0.1, 1.39, 9.48], [8.61, 6.34, 7.31], [8.0, 10.3, 1.85], [1.85, 3.16, 7.13], [7.84, 10.12, 5.31], [2.35, 1.36, 4.4], [9.95, 4.9, 4.47], [8.58, 2.75, 7.41], [6.58, 8.93, 8.13], [7.42, 5.6, 2.41], [5.95, 7.11, 5.37], [3.38, 3.91, 9.66], [1.42, 4.8, 1.76], [4.94, 8.35, 0.39], [4.38, 6.26, 7.88], [4.6, 2.2, 1.62], [4.44, 4.2, 4.29], [5.01, 1.64, 6.61], [6.79, 5.8, 9.82], [2.56, 7.18, 3.39], [10.21, 8.07, 4.15], [3.26, 0.4, 9.33], [3.16, 9.04, 6.24], [6.69, 1.27, 9.74]]}}, "density": {"method": "The volume that VASP's r²SCAN+rVV10 gave after the learned potential's quench.", "known_error": "It was 4% from the measured density (root mean square) in 45 oxide glasses and dense films.", "g_per_cm3": 5.64}, "thermal_conductivity": {"method": "Calculated by the harmonic theory of Allen and Feldman, in r²SCAN+rVV10 without spin, by our plane-wave PAW DFT code. That relaxed the cell's atoms again at its volume, to 0.003 eV/Å, and found its force constants by perturbation theory, at 500 eV and Γ. They were interpolated to 4×4×4 wavevectors, with the long-ranged forces of the Born charges. A mode's diffusivity sums its couplings to the others by the heat flux, and we gave that sum's delta function a Gaussian's standard deviation of 1.2 meV, which is four spacings of the lower half of the modes. The modes have Bose–Einstein statistics, and the structure is frozen at every temperature. Anharmonicity, the long free paths of sound waves, any electrons' heat and a film's interfaces are left out.", "known_error": "It usually reads low, and it failed its check on films. For about 55 bulk oxide glasses at room temperature, it gave a median 0.8 of the measured value, and 0.65 to 1.1 for eight in ten. About a quarter of those were measured as diffusivities, which we multiplied by our own heat capacities. For 19 oxide and nitride films the median was 0.8 too, but that range was 0.5 to 1.6, and it predicted the changes between one laboratory's films no better than assuming none. In–Zn and In–Ga–Zn oxides read 0.45 to 0.75, and no oxide of Hf or Zr could be checked. Other temperatures are nearly unchecked, and the cold values can be much lower still, as Si₃N₄'s was at 100 K.", "at_300_k_w_per_m_k": 1.09, "along_x_y_and_z_at_300_k_w_per_m_k": [1.12, 1.0, 1.14], "by_temperature_w_per_m_k": {"100 K": 0.505, "150 K": 0.733, "200 K": 0.897, "250 K": 1.01, "300 K": 1.09, "400 K": 1.19, "500 K": 1.24, "600 K": 1.27}}, "dielectric_response": {"method": "Perturbation theory in r²SCAN+rVV10 by our DFT code, on a shifted 2×2×2 mesh, with the ions' part from the harmonic modes at Γ. One soft mode can dominate that part in a cell.", "known_error": "These weren't themselves checked against measurements. In 356 oxide cells both constants were a median 2% above those of a method in VASP, whose static constant erred by about 25% against measured oxides. That one was 1.6 to 1.8 times too high for five of nine films with much La or Zr, and only 0.4 to 0.6 of the four highest measured constants, those of Nb₂O₅, SrTa₂O₆, LaLuO₃ and a bismuth borate.", "electronic_dielectric_constant": 4.8, "static_dielectric_constant": 21.6, "mean_born_charges_e": {"Ge": 3.85, "O": -2.53, "Te": 4.55, "Zr": 5.16}}, "run_times": ["r²SCAN+rVV10 relaxation, perturbation theory with a field and Allen–Feldman sums in our DFT code (99 atoms): 527 s on 16 vCPUs (AMD EPYC)."]}